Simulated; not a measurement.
{"formula": "Sr5Pd2Ag2", "space_group": "Cmce", "property": "orbital make-up of the electronic states", "method": {"name": "r²SCAN, with Löwdin's projections of the states", "program": "our DFT code", "known_error": "In our tests on 61 crystals, our DFT code and VASP agreed within 0.05 eV on a centre and 1 point on a share nine times in ten, but another choice of orbitals often changes a share by 10 to 60% of itself, and typically moves a centre by 0.1 eV, or by 0.3 for an early metal's d and 0.7 for a metal's p."}, "notes": ["Our DFT code projects the states on free atoms' orbitals, made orthogonal by Löwdin's method, and our own script averages over energy, so counts and shares are approximate.", "A shell's centre is the mean energy of the middle 80% of its filled states, over all its element's atoms, and its marks are the means around their 10% and 90% points. Its count includes its share of the bonds, so a formally empty shell has one too.", "Energies are from the Fermi level, and states are counted down to −12 eV. A shell may have gaps between its marks, so its centre is a mean and needn't be a level. Weight in a distant band can pull a mark far out, and the centre too.", "Densities of states are of both spins, and are converged to about 5%, except beside narrow peaks and in dips. Those at the Fermi level are averaged over about 0.1 eV, so beside a steep edge they take in its tail.", "The rest of the states lies in shells that aren't named, such as most elements' outer s, or in no orbital, as between the atoms. Most metals' empty p shells aren't projected on, so their neighbours' counts and shares take in part of that weight.", "The empty d shell of Sr is projected on for the shares, and not for the counts.", "The d shell of Sr is wide enough to take in part of the neighbours' states, so its weight at the Fermi level can be too high."], "structure": {"cell": {"a": 16.375, "b": 8.293, "c": 8.278}, "sites": [["Sr", "4a", 0, 0, 0], ["Sr", "16g", 0.1313, 0.1706, 0.333], ["Pd", "8f", 0, 0.1197, 0.6202], ["Ag", "8d", 0.205, 0, 0]], "relaxed_in": "r²SCAN", "starting_structure": "a calculated one from the Alexandria database"}, "values": {"filled_shells": {"Pd 4d": {"electrons_per_atom": 9.7, "centre_eV": -2.66, "lower_mark_eV": -3.2, "upper_mark_eV": -2.1}, "Ag 4d": {"electrons_per_atom": 9.9, "centre_eV": -5.06, "lower_mark_eV": -5.2, "upper_mark_eV": -4.9}}, "states_at_the_fermi_level_per_eV_per_atom": 0.54, "mean_states_per_eV_per_atom_in_ranges_from_the_fermi_level": {"−1.5 to 0 eV": 0.39, "−0.3 to 0 eV": 0.41, "0 to 0.3 eV": 0.56, "0 to 1.5 eV": 0.79}, "shares_at_the_fermi_level_percent": {"Sr 4d": 59, "Pd 4d": 4, "Ag 4d": 1, "the rest": 36}, "states_at_the_fermi_level_per_eV_per_atom_of_its_element": {"Sr 4d": 0.57, "Pd 4d": 0.095, "Ag 4d": 0.019}}, "ground_state": {"method": "r²SCAN", "program": "our DFT code", "energy_above_hull_meV_per_atom": 45, "magnetic_order": "none"}, "notes_on_the_results": {"notes": ["Within 1.5 eV of the Fermi level the density of states, per eV and atom and averaged over about 0.1 eV, is highest (1.56) at the upper end of that range. Within 1.5 eV of the Fermi level it is lowest (0.15) at −1.10 eV."]}, "run_times": {"this_property": ["Our DFT code, r²SCAN single point with density of states, 2 runs (18 atoms, 5×5×5 k-mesh, 648-point k-mesh for the density of states): 94 s to 2.1 min each on 16 vCPUs.", "Of these, the runs added for the analysis of the shells (methods run: r²SCAN) used 25 vCPU-minutes.", "Of these, the runs added for the analysis of the Fermi level (methods run: r²SCAN) used 34 vCPU-minutes.", "A calculation may also rest on runs that weren't added for it."]}}